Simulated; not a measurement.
{"formula": "Li2CaCeBr8", "space_group": "P-1", "property": "effective masses", "method": {"name": "r²SCAN+rVV10 without spin–orbit coupling or phonons, as the bare bands' conductivity masses, averaged over each edge's carriers at 300 K", "program": "The DFT code and BoltzTraP2 26.3.1"}, "notes": ["A carrier's mass is the harmonic mean over directions.", "The distance to the next band is the least at one k-point, among the states within 0.1 eV of the edge.", "A density-of-states mass gives the effective density of states at 300 K, and can lie under the conductivity mass where a band isn't parabolic.", "Values are capped at 50 mₑ. A heavier mass is only rough, and the interpolation's noise can make it far too light.", "Coordinates of k are in the reciprocal axes of the conventional cell.", "The remaining notes are on the crystal's structure and ground state.", "r²SCAN leaves the 4f electron of trivalent Ce at the Fermi level, which can make an insulator a metal. A partly filled 4f shell has several states in r²SCAN, and a calculation can end in one that is up to 0.1 eV per atom above the lowest.", "The gap of a halide in r²SCAN+rVV10 is typically 25 to 35% too narrow, by our tests."], "caution": "Some of these results are doubtful; see the notes after them.", "structure": {"cell": {"a": 6.782, "b": 6.847, "c": 8.523, "alpha": 73.05, "beta": 89.74, "gamma": 77.74}, "sites": [["Li", "2i", 0.4532, 0.3535, 0.1729], ["Ca", "1a", 0, 0, 0], ["Ce", "1b", 0, 0, 0.5], ["Br", "2i", 0.0982, 0.2613, 0.1954], ["Br", "2i", 0.1205, 0.2339, 0.684], ["Br", "2i", 0.3818, 0.7515, 0.5407], ["Br", "2i", 0.395, 0.7431, 0.0672]], "relaxed_in": "r²SCAN+rVV10", "starting_structure": "a calculated one from the Alexandria database"}, "values": {"electron_mass_mₑ": "over 50", "electron_masses_by_direction_mₑ": {"at 11° from [011]": "over 50", "at 5° from [01−1]": "over 50", "at 4° from the normal to the bc plane": "over 50"}, "electron_density_of_states_mass_mₑ": 34, "effective_density_of_conduction_states_at_300_K_per_cm3": 5e+21, "conduction_bottom_at": "zone-boundary point k = (0.5, 0.5, 0)", "distance_to_the_next_conduction_band_eV": 0.11, "hole_mass_mₑ": 4.4, "hole_masses_by_direction_mₑ": {"at 10° from [110]": 2.4, "at 7° from [1−10]": 5.4, "at 8° from the normal to the ab plane": 13}, "hole_density_of_states_mass_mₑ": 7.6, "effective_density_of_valence_states_at_300_K_per_cm3": 5.3e+20, "valence_top_at": "near k = (−0.18, 0.26, 0.32)", "distance_to_the_next_valence_band_eV": 0.03}, "ground_state": {"method": "r²SCAN+rVV10", "program": "dft", "energy_above_hull_meV_per_atom": 39, "magnetic_order": "none"}, "notes_on_the_results": {"notes": ["The conduction band comes within 0.02 eV of its bottom at a point near k = (−0.18, 0.26, 0.32) too.", "Electrons, whose edge lies at the zone-boundary point k = (0.5, 0.5, 0): 5100 mₑ at 11° from [011], 7600 at 5° from [01−1] and 16000 at 4° from the normal to the bc plane, with a harmonic mean of 7700. Their band comes within 0.02 eV of that edge at a point near k = (−0.18, 0.26, 0.32), where the gap counts as direct. Their density-of-states mass, with all bands and valleys, is 34.3 mₑ. At the edge's own wavevector, the next band lies 0.13 eV higher. Among the states within 0.1 eV of the edge, that vertical distance falls to about 0.11 eV.", "HSE06 puts the conduction bottom at zone-boundary point k = (0, 0.5, 0.5), so the electrons' masses may differ from these.", "With spin–orbit coupling the valence top is at Γ, so the holes' masses may differ from these.", "The gap of these bands, 1.12 eV, is well under HSE06's with spin–orbit coupling, 2.07, so their edges may be other states than the real ones, or have other shapes.", "The conduction band may be cerium's 4f, which r²SCAN misplaces.", "The remaining notes are on the crystal's structure and ground state.", "Its Ce comes out tetravalent, with no moment, which is doubtful in a compound without N, O, F or Cl: in our tests Ce was trivalent in all 30 such compounds that had a gap and a measured structure, though most of their formulas ask for that. So the real crystal, if it exists, may have moments on Ce, and then a narrower gap or none, whatever the method's usual error."], "on_the_method": {"known_error": "We have no test on bands as narrow as its electrons' and holes', whose masses depend strongly on the functional, and whose real carriers often hop as small polarons."}}, "run_times": {"this_property": ["r²SCAN+rVV10 single point with band energies, 5 runs (12 atoms, 36 k-points): from 15 s (bands at 74 k-points) to 31 s (bands at 320 k-points) on 16 vCPUs (Intel Xeon), summing to 99 s.", "r²SCAN+rVV10 single point with band energies (12 atoms, 36 k-points, bands at 2 k-points): 14 s on 4 vCPUs (Intel Xeon).", "BoltzTraP2, band interpolation and Boltzmann transport (12 atoms, 13 bands, 526 irreducible k-points): 8 s on 4 vCPUs (AMD EPYC).", "Together these used 28 vCPU-minutes."]}}